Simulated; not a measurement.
{"formula": "Cr2MnSnN", "space_group": "P4/mmm", "property": "magnetocrystalline anisotropy and orbital moments", "method": {"name": "r²SCAN with spin–orbit coupling, in the projected form, by second variation, summed by tetrahedra", "program": "dft", "known_error": "On 20 ferromagnetic metals in our tests, given their measured structures and orders, it had the measured easy direction for 16 and the anisotropy constant within a factor of two for 10, but another order can reverse its sign. r²SCAN has no unique form for spins that can tilt. On 60 random magnets with small cells, in the DFT code but with smearing, older PAW data and coarser k-meshes, the spin–orbit part in its multicollinear form, which we trust less, differed from the projected form's by a median of 21%, and had the other sign for 6. In the projected form, second variation came within 10% of self-consistent runs for 56 of the 58 of those that had both."}, "notes": ["The anisotropy is for 0 K, and includes the dipolar energy. We haven't tested the orbital moments against measurements.", "The remaining notes are on the crystal's structure and ground state.", "r²SCAN can give a metal moments that are too large, or that the real one lacks, and can choose the wrong order.", "r²SCAN's large moments on Cr made several metals' volumes over 5% too large in our tests.", "r²SCAN puts the magnetic metals Cr, Fe and Co too low in energy beside many of their compounds, so this crystal's energy above the hull may be too high."], "caution": "The crystal's structure or ground state is in some doubt; see the notes after the results.", "structure": {"cell": {"a": 4.135, "c": 4.065}, "sites": [["Cr", "2e", 0, 0.5, 0.5], ["Mn", "1a", 0, 0, 0], ["Sn", "1c", 0.5, 0.5, 0], ["N", "1b", 0, 0, 0.5]], "relaxed_in": "r²SCAN", "starting_structure": "a calculated one from the Alexandria database"}, "values": {"anisotropy_constant_MJ_per_m3": 0.16, "anisotropy_energy_meV_per_magnetic_atom": 0.023, "easy_axis": "c", "hard_axis": "a", "direction_is_clear_of_the_k_point_error": true, "orbital_moments_μB": {"spins along c": {"Cr": -0.014, "Mn": 0.02}, "spins along b": {"Cr": -0.006, "Mn": 0.008}}}, "ground_state": {"method": "r²SCAN", "program": "dft", "energy_above_hull_meV_per_atom": 84, "magnetic_order": "antiferromagnetic"}, "notes_on_the_results": {"notes": ["In the calculated order, spins are opposed in 3/4 of the Cr–Mn pairs at 2.90 Å and in half of the Cr–Cr pairs at 2.92 Å. The real crystal's pattern can be another.", "Spin–orbit coupling is added to the collinear state by second variation. In r²SCAN the spin moments within atomic spheres are Cr ±2.68 and ±2.63; Mn ±3.35; Sn ±0.04 μB. The magnetic atoms are taken to be those of Cr and Mn.", "The easiest direction is c. Spins along b cost 0.0225 meV per magnetic atom more, and along a, the hardest, 0.0611. The barrier between the first two is K = 0.156 MJ/m³, to within about 0.034 from the k-points and how they are summed. The order has less symmetry than the crystal, and this is for the domain whose spins are reversed by the shortest step along b and kept by that along a.", "In meV per magnetic atom, the energy along b less that along c is made of +0.0378 from spin–orbit coupling in second variation with smearing, −0.0002 from removing the smearing and −0.0151 from the dipolar fields between the atoms (without a sample's shape). Half the change in each element's spin–orbit energy is Cr +0.0586, Mn −0.0378, Sn +0.0241, N −0.0015. That splits what two elements cause together equally between them, and would add up to the first part if second order were exact.", "Orbital moments are means over a site's atoms, projected on orthogonalised (Löwdin) atomic orbitals, in second variation, and positive where parallel to the atom's spin.", "The dipolar part is summed over the spin density of the run without spin–orbit coupling. It leaves out each atom's field on itself, taking an atom to be all the points that lie nearest to it. With touching spheres as the atoms, it would be −0.0146 meV per magnetic atom, in place of −0.0151.", "In its projected form, r²SCAN sees the spin density only along the direction that is being tested, so a tilt of the spins away from that direction has no exchange field.", "The finest k-mesh has 3,240 points. The directions' energies are summed on it by tetrahedra, which have no smearing but converge more slowly with the k-mesh. The density, the spin and orbital moments and the elements' shares have a Gaussian smearing of 0.1 eV. The PAW data and the cutoff, of 561 eV, are the defaults of the DFT code.", "The remaining notes are on the crystal's structure and ground state.", "In its magnetic order, a distortion strains the crystal by up to 0.5% and shifts atoms by up to 0.10 Å, which is averaged out in the structure that is given."]}, "run_times": {"this_property": ["r²SCAN single point (10 atoms, 405 k-points, spin-polarised): 35 s on 4 vCPUs (Intel Xeon).", "NumPy and SciPy, dipolar sum over the spin density: 4 s on 4 vCPUs (Intel Xeon).", "r²SCAN single point with force-theorem magnetic anisotropy, continued from the converged state (10 atoms, 405 k-points, 3,240-point k-mesh for the non-self-consistent bands, spin-polarised): 8.8 min on 4 vCPUs (Intel Xeon).", "Together these used 38 vCPU-minutes."]}}